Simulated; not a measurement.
{"formula": "VCoIr", "space_group": "P6_3/mmc", "property": "Mössbauer parameters", "of": {"nucleus": "193Ir"}, "method": {"name": "r²SCAN", "program": "dft", "known_error": "These runs use the DFT code's usual PAW data, as the ground state did."}, "notes": ["The hyperfine field rests on the calculated magnetic order, leaves out its orbital and dipolar parts, which can be as large, and isn't given as a value. It has hardly been tested at this nucleus, and may be several times off.", "Spin–orbit coupling is left out, which can move the gradients at and beside Ir. In our tests it moved some heavy elements' by next to nothing, and Bi's in Bi₂Se₃ by over half.", "The gradients are those of the magnetic state, whose order, uneven filling of the orbitals or slight distortion can give a site a gradient or an asymmetry that the structure's symmetry forbids.", "The remaining notes are on the crystal's structure and ground state.", "r²SCAN puts the magnetic metals Cr, Fe and Co too low in energy beside many of their compounds, so one that has been made can seem unstable, most of all where that element is among its competing phases.", "r²SCAN can give a metal moments that are too large, or that the real one lacks, and can choose the wrong order."], "values": {"sites": {"Ir": {"isomer_shift_mm_per_s": 1.21, "quadrupole_splitting_mm_per_s": -2.32, "Vzz_1e21_V_per_m2": -15.1, "asymmetry": 0, "Vzz_axis": "along c (towards a neighbouring Ir)", "contact_hyperfine_field_T": null}}}, "structure": {"cell": {"a": 4.064, "c": 5.248}, "sites": [["V", "2c", "1/3", "2/3", 0.25], ["Co", "2d", "1/3", "2/3", 0.75], ["Ir", "2a", 0, 0, 0]], "relaxed_in": "r²SCAN", "starting_structure": "a calculated one from the Alexandria database"}, "ground_state": {"method": "r²SCAN", "program": "dft", "energy_above_hull_meV_per_atom": 47, "magnetic_order": "antiferromagnetic"}, "notes_on_the_results": {"notes": ["The parameters are for atoms at rest. Velocities are for the γ ray of 73 keV. The splitting has the sign of eQVzz, for the ground level's tabulated quadrupole moment Q of +751 mb (Stone, IAEA, INDC(NDS)-0833, 2021).", "At Ir the calculation gives a contact hyperfine field of zero.", "By Löwdin's projections in the DFT code, Ir's d orbitals hold 7.97 electrons, and dxy + dx²−y² − (dxz + dyz)/2 − dz² is +0.04, with z along the axis of Vzz. These counts move charge from anions to cations, so they compare only between sites with like neighbours, and to about 0.03 electron. A positive imbalance makes Vzz more positive, but uneven p orbitals, which aren't counted, often outweigh it.", "The isomer shift is against Ir metal, from the density at the nucleus by a straight line that is fitted to the measured shifts of 7 sites. So few sites make the known error itself unsure, and five of them are complex ions, which we calculated in salts of our own choice."]}, "run_times": {"this_property": ["r²SCAN single point with electric field gradients (6 atoms, 6,400 k-points, spin-polarised): 6.0 min on 4 vCPUs (Intel Xeon).", "r²SCAN single point with electric field gradients on a coarser k-mesh as a check (6 atoms, 3,072 k-points, spin-polarised): 99 s on 4 vCPUs (Intel Xeon).", "r²SCAN single point (6 atoms, 1,440 k-points, spin-polarised): 1.7 min on 4 vCPUs (AMD EPYC).", "Together these used 38 vCPU-minutes."]}}